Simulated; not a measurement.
{"material": "amorphous B₂O₃", "nominal_atomic_percent": {"B": 40.0, "O": 60.0}, "how_its_cells_were_made": "The learned potential PET-MAD-S 1.6 cooled 6 melts of about 100 atoms (starting temperature 2800 to 3700 K) at 76 to 100 K/ps, with its pressure corrected to DFT's, to 45% of their starting temperature, and then to 300 K in a few ps. VASP, in r²SCAN+rVV10 without spin, then relaxed each glass's atoms and volume at 0 K. Springs kept the hot anions from pairing. So fast a quench leaves more disorder than a real glass has, and the composition may really crystallise or unmix.", "caution": "Some of these results are doubtful; see the notes after them.", "cells": 6, "density": {"method": "The volume that VASP's r²SCAN+rVV10 gave after the learned potential's quench.", "known_error": "It was 4% from the measured density (root mean square) in 45 oxide glasses and dense films.", "g_per_cm3": 1.86}, "thermal_conductivity": {"method": "Calculated by the harmonic theory of Allen and Feldman, in r²SCAN+rVV10 without spin, by our plane-wave PAW DFT code. That relaxed each cell's atoms again at its volume, to 0.003 eV/Å, and found its force constants by perturbation theory, at 500 eV and Γ. They were interpolated to 4×4×4 wavevectors, with the long-ranged forces of the Born charges. A mode's diffusivity sums its couplings to the others by the heat flux, and we gave that sum's delta function a Gaussian's standard deviation of 2.1 meV, which is four spacings of the lower half of the modes. The modes have Bose–Einstein statistics, and the structure is frozen at every temperature. Anharmonicity, the long free paths of sound waves, any electrons' heat and a film's interfaces are left out.", "known_error": "It usually reads low, and it failed its check on films. For about 55 bulk oxide glasses at room temperature, it gave a median 0.8 of the measured value, and 0.65 to 1.1 for eight in ten. About a quarter of those were measured as diffusivities, which we multiplied by our own heat capacities. For 19 oxide and nitride films the median was 0.8 too, but that range was 0.5 to 1.6, and it predicted the changes between one laboratory's films no better than assuming none. In–Zn and In–Ga–Zn oxides read 0.45 to 0.75, and no oxide of Hf or Zr could be checked. Other temperatures are nearly unchecked, and the cold values can be much lower still, as Si₃N₄'s was at 100 K.", "numerical_tests": "In tests on three to fourteen oxide cells each, other k-points, a higher cutoff or HSE06 moved the value at 300 K by under 2%. Twice the atoms moved Al₂O₃'s by 2%, and SiO₂'s by −1 ± 8%. VASP's force constants, with our own sum, agreed within 3% in two cells.", "cautions": ["Some of these results are doubtful; see the notes after them."], "at_300_k_w_per_m_k": 0.596, "its_standard_error_over_the_cells": 0.02, "by_cell_at_300_k_w_per_m_k": {"1": 0.631, "2": 0.649, "3": 0.59, "4": 0.578, "5": 0.579, "6": 0.546}, "thermal_diffusivity_at_300_k_mm2_per_s": 0.358, "by_temperature_w_per_m_k": {"100 K": 0.261, "150 K": 0.352, "200 K": 0.439, "250 K": 0.52, "300 K": 0.596, "400 K": 0.726, "500 K": 0.83, "600 K": 0.909}, "notes_on_the_results": {"cautions": ["In cells 1, 3, 4 and 5, some interpolated modes away from Γ are imaginary, and are left out."]}}, "minimum_thermal_conductivity": {"method": "Cahill and Pohl's formula, for comparison, with the speeds of sound from Voigt's averages of VASP's r²SCAN+rVV10 elastic constants. For those a learned potential proposed how the ions follow a strain.", "known_error": "For about 75 oxides and nitrides, the value at 300 K was a median 1.0 times the measured one, and 0.7 to 1.6 for eight in ten. Such cells' Young's moduli average about a fifth under the measured ones, so the speeds are probably a tenth low.", "longitudinal_and_transverse_speeds_km_per_s": [3.78, 2.13], "at_300_k_w_per_m_k": 0.79, "at_high_temperature_w_per_m_k": 0.84}, "thermodynamics": {"method": "Our harmonic sums over the same r²SCAN+rVV10 modes of our DFT code, at constant volume.", "known_error": "They weren't checked against measurements. They leave out anharmonicity, expansion, the glass transition and the configurational entropy.", "heat_capacity_j_per_g_k": {"100 K": 0.36, "150 K": 0.507, "200 K": 0.647, "250 K": 0.776, "300 K": 0.892, "400 K": 1.09, "500 K": 1.24, "600 K": 1.36}, "vibrational_entropy_at_300_k_j_per_k_and_mole_of_atoms": 13.4, "zero_point_energy_mev_per_atom": 132.0}, "vibrations": {"method": "Our sums over the same harmonic r²SCAN+rVV10 modes and Allen–Feldman diffusivities of our DFT code, with the cells pooled. A participation ratio is 1 where all atoms share a mode's energy equally.", "known_error": "They weren't checked against measurements. In four cells of various glasses, VASP's wavenumbers agreed within about 5 cm⁻¹ (root mean square). So small a cell describes the lowest band poorly, and overstates a localised mode's participation ratio.", "columns": ["per cent of the modes", "their mean diffusivity in mm²/s", "per cent of the conductivity at 300 K", "their mean participation ratio at Γ", "per cent of the infrared intensity at Γ, by the Born charges of every cell"], "by_wavenumber_per_cm": {"0 to 100": [9.0, 0.492, 24.5, 0.4, 0.0], "100 to 200": [11.1, 0.298, 17.9, 0.31, 0.1], "200 to 300": [5.9, 0.307, 9.1, 0.3, 0.1], "300 to 400": [6.0, 0.374, 9.9, 0.37, 0.2], "400 to 500": [6.1, 0.375, 8.8, 0.42, 0.5], "500 to 600": [7.3, 0.367, 8.7, 0.46, 1.3], "600 to 700": [12.1, 0.234, 7.4, 0.3, 4.5], "700 to 800": [6.5, 0.285, 3.9, 0.36, 2.5], "800 to 900": [3.3, 0.517, 2.8, 0.39, 0.7], "900 to 1000": [2.7, 0.674, 2.2, 0.45, 0.5], "1000 to 1100": [2.6, 0.626, 1.5, 0.41, 0.8], "1100 to 1200": [1.0, 0.38, 0.3, 0.38, 0.4], "1200 to 1300": [6.3, 0.157, 0.5, 0.25, 55.8], "1300 to 1400": [9.6, 0.348, 1.2, 0.3, 20.1], "1400 to 1500": [7.1, 0.496, 0.9, 0.37, 9.2], "1500 to 1600": [3.4, 0.452, 0.3, 0.3, 3.1], "1600 to 1700": [0.1, 0.0, 0.0, 0.03, 0.0], "2000 to 2100": [0.1, 0.015, 0.0, 0.02, 0.2]}}, "dielectric_response": {"method": "Perturbation theory in r²SCAN+rVV10 by our DFT code, on a shifted 2×2×2 mesh, with the ions' part from the harmonic modes at Γ. One soft mode can dominate that part in a cell, so these are medians over every cell.", "known_error": "These weren't themselves checked against measurements. In 356 oxide cells both constants were a median 2% above those of a method in VASP, whose static constant erred by about 25% against measured oxides. That one was 1.6 to 1.8 times too high for five of nine films with much La or Zr, and only 0.4 to 0.6 of the four highest measured constants, those of Nb₂O₅, SrTa₂O₆, LaLuO₃ and a bismuth borate.", "electronic_dielectric_constant": 2.17, "static_dielectric_constant": 3.33, "mean_born_charges_e": {"B": 2.25, "O": -1.5}}, "notes_on_the_results": {"caution": ["In these cells, as last relaxed in r²SCAN+rVV10 by our DFT code, boron has only two neighbours within 2 Å at 1 of 240 sites. The learned potential's fast quench often leaves such atoms, which a real glass needn't have. In r²SCAN+rVV10, cells with them typically have a harmonic mode at 1,800 to 2,100 cm⁻¹, which cells without them lack."]}, "run_times": ["r²SCAN+rVV10 relaxation, perturbation theory with a field and Allen–Feldman sums in our DFT code, 6 runs (100 atoms): 323 to 361 s each on 16 vCPUs (AMD EPYC)."]}